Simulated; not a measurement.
{"formula": "SrCa(CO3)2", "space_group": "Pmc2_1", "property": "point defect", "of": {"defect": "interstitial Sr"}, "method": {"name": "HSE06 supercell at one k-point, with the atoms held where r²SCAN left them after a search in PBEsol, and corrected for its size", "program": "VASP 6.6.1, with our DFT code for the band gap and the permittivities, and pydefect 0.10.1 for the correction", "known_error": "This sort of defect wasn't checked systematically, but donors' levels deeper than 0.1 eV were 0.3 eV from measured ones on average, and anion vacancies' 0.5 eV."}, "notes": ["Charges from +2 to −4 were calculated, in a supercell of 80 atoms whose images lie 10.5 Å apart. There, at one mean-value k-point, away from Γ, VASP relaxed 15 defect structures with PBEsol, and then, with r²SCAN, the best at each charge that the defect held. A relaxation stops, often at its first step in the second functional, once it is predicted to gain under 4 meV more in the first or 8 meV in the second, and that gain is counted. One that runs out of steps may have up to 50 meV left. The size correction (after Kumagai and Oba) uses a static permittivity of 6.3 to 9.4 by axis.", "A charge more negative than 0 would be unusual for this defect, and isn't counted.", "Only its likeliest places were calculated, so a lower one may have been missed. Only the nearest neighbours are listed, so longer bonds may be left out.", "The remaining notes are on the crystal's structure and ground state.", "The gap in r²SCAN is typically 20 to 30% too narrow, by our tests."], "caution": "Some of these results are doubtful; see the notes after them.", "values": {"host_band_gap_eV": 6.79, "stable_charges": [2, 1, 0], "further_charges_may_be_stable": true, "transition_levels": [{"charges": "+2/+1", "above_valence_band_eV": 4.24, "below_conduction_band_eV": 2.54}, {"charges": "+1/0", "above_valence_band_eV": 4.76, "below_conduction_band_eV": 2.03}]}, "structure": {"cell": {"a": 5.246, "b": 6.393, "c": 7.343}, "sites": [["Sr", "2a", 0, 0.1115, 0], ["Ca", "2b", 0.5, 0.4823, 0.2947], ["C", "2a", 0, 0.4139, 0.5835], ["C", "2b", 0.5, 0.0383, 0.3222], ["O", "2a", 0, 0.2436, 0.6702], ["O", "2b", 0.5, 0.1504, 0.881], ["O", "4c", 0.211, 0.4923, 0.041], ["O", "4c", 0.2884, 0.1372, 0.2967]], "relaxed_in": "r²SCAN", "starting_structure": "a calculated one from the Materials Project"}, "ground_state": {"method": "r²SCAN", "program": "our DFT code", "energy_above_hull_meV_per_atom": 3, "magnetic_order": "none"}, "notes_on_the_results": {"notes": ["VASP then ran HSE06 on seven of the defect's structures and on the perfect cell, with the atoms held. Those are the states that were stable in r²SCAN or might become so, and the hybrid hasn't tested any other charge. The valence-band top is the perfect cell's highest level, moved by r²SCAN's step from its k-point to the true top, and the gap of 6.8 eV is HSE06's by our DFT code.", "The study in r²SCAN has these doubts. At a charge of −1, but for the move of the conduction-band bottom to HSE06's, electrons are bound hardly more deeply than in the perfect crystal, if at all, and may lie on the host. So that charge isn't counted. Whether a charge more negative than 0 is stable isn't known, since that turns on an energy that this method can't give. The hybrid ran only on its structures, so a level beside a charge of −1 isn't settled here either.", "As the Fermi level rises through the gap, the defect's charge seems to go from +2 to +1, then 0, then −1, then −2, then −3. (+2/+1) lies 4.24 eV above the valence-band top and 2.54 eV below the conduction-band bottom. (+1/0) lies 4.76 eV above the valence-band top and 2.03 eV below the conduction-band bottom. (0/−1) isn't settled, and came out 5.59 eV above the valence-band top and 1.19 eV below the conduction-band bottom. (−1/−2) isn't settled, and came out 5.92 eV above the valence-band top and 0.87 eV below the conduction-band bottom. (−2/−3) isn't settled, and came out 6.67 eV above the valence-band top and 0.12 eV below the conduction-band bottom.", "Counting from the valence-band top, the study from r²SCAN's energies, in the same gap, has (+2/+1) at 4.02 eV; (+1/0) at 4.61 eV; (0/−1) at 5.39 eV; (−1/−2) at 5.76 eV; (−2/−3) at 6.46 eV. Not all of that study's levels are settled.", "At a charge of +2, it has 4 C at 2.44 to 2.93 Å, 10 O at 2.48 to 2.87 Å and 1 Ca at 3.09 Å. At a charge of +1, with one unpaired electron and 56% of the atoms' spin on one C, it has 10 O at 2.46 to 2.91 Å and 4 C at 2.52 to 2.95 Å. At a charge of 0, it has 8 O at 2.35 to 2.62 Å and 2 C at 2.57 to 2.62 Å. At a charge of −1, with one unpaired electron and 52% of the atoms' spin on one C, it has 10 O at 2.39 to 2.75 Å and 2 C at 2.58 to 2.67 Å. At a charge of −2, it has 10 O at 2.39 to 2.82 Å and 2 C at 2.65 to 2.70 Å.", "At a charge of −2, HSE06 leaves a force of 0.7 eV/Å, net of any in the perfect cell, on an atom, so that state might gain up to some tenths of an eV by relaxing.", "At a charge of −4 at least one starting structure didn't settle, or rearranged the whole cell, and is left out. That near the conduction-band bottom, and at so high a charge, (−2/−3) may not lie in the gap at all, given the error of the correction for the cell's size. At a charge of −1 or −2 or −3 the defect has more electrons than its kind usually holds. The extra electrons may be trapped on the host's atoms beside it, and no run shows whether they would be lower if trapped far away.", "HSE06 often makes so wide a gap too narrow, by a few tenths of an eV or, in the widest, by over 2 eV, so levels may lie further from one edge or both than is given, and one just inside the true gap may be missed."]}, "run_times": {"this_property": ["Our DFT code, r²SCAN single point (20 atoms, 54 k-points): 20 s on 4 vCPUs (AMD EPYC).", "Our DFT code, HSE06 single point with band energies (20 atoms, 24 k-points, bands at 2 k-points): 55 s on 16 vCPUs (AMD EPYC).", "Our DFT code, r²SCAN single point with band energies (20 atoms, 72 k-points, bands at 4 k-points): 20 s on 4 vCPUs (AMD EPYC).", "Our DFT code, r²SCAN DFPT Γ-point phonons, permittivity and Born charges with their ground state (20 atoms, 54 k-points, further k-points of its own for the field's response): 51 s on 16 vCPUs (AMD EPYC).", "pydefect, finite-size charge corrections, 25 runs: 2 to 3 s each on 4 vCPUs, summing to 56 s.", "Its runs, timed or not, include those on the perfect crystal, and the semilocal search for the defect's structures."]}}